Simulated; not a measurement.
{"formula": "CeGaTe2", "space_group": "P2_1/m", "property": "Bader charges", "method": {"name": "r²SCAN+rVV10, with Bader's analysis of the density", "program": "our DFT code", "known_error": "In our tests on over 100 crystals, our DFT code's and VASP's mean charges of an element differed by 0.01 e in the median, and by about 0.3 e at most, in perchlorates, where our DFT code's match a calculation with all the electrons."}, "notes": ["Sites are numbered by element in the order of the structure's list, and are given only where an element's atoms differ by 0.05 e or more.", "A Bader charge is not an oxidation state: in a salt it's usually smaller, and in an alloy it also counts how the atoms share the space.", "Our own script averages the atoms' charges, and gives any maximum of the density on a bond between two like atoms of a non-metal or metalloid to those atoms.", "The values leave out spin–orbit coupling.", "The remaining notes are on the crystal's structure and ground state.", "r²SCAN leaves the 4f electron of trivalent Ce at the Fermi level, which can make an insulator a metal. A partly filled 4f shell has several states in r²SCAN, and a calculation can end in one that is up to 0.1 eV per atom above the lowest.", "Beside the open 4f shell of trivalent Ce, Eu or Yb, the gap in r²SCAN+rVV10 usually opens at the 4f levels, and was 4 to 8 times too narrow in our tests on five oxides.", "r²SCAN+rVV10 can choose the wrong magnetic order, or give one to a crystal that really has none."], "caution": "The crystal's structure or ground state is in some doubt; see the notes after the results.", "structure": {"cell": {"a": 6.243, "b": 4.455, "c": 8.8, "beta": 110.48}, "sites": [["Ce", "2e", 0.1361, 0.25, 0.2922], ["Ga", "2e", 0.2631, 0.25, 0.8128], ["Te", "2e", 0.7049, 0.25, 0.4216], ["Te", "2e", 0.7249, 0.25, 0.9298]], "relaxed_in": "r²SCAN+rVV10", "starting_structure": "a calculated one from the Alexandria database"}, "values": {"mean_charges_e": {"Ce": 1.61, "Ga": 0.28, "Te": -0.95}, "charges_of_unlike_sites_e": {"Te1": -1.01, "Te2": -0.88}, "mean_basin_volumes_Å3": {"Ce": 21.8, "Ga": 19.8, "Te": 36.6}}, "ground_state": {"method": "r²SCAN+rVV10", "program": "our DFT code", "energy_above_hull_meV_per_atom": 26, "magnetic_order": "antiferromagnetic"}, "notes_on_the_results": {"notes": ["The remaining notes are on the crystal's structure and ground state.", "In its magnetic order, a distortion shifts atoms by up to 0.02 Å, which is averaged out in the structure that is given."]}, "run_times": {"this_property": ["Our DFT code, r²SCAN+rVV10 single point with Bader charges (16 atoms, 100 k-points, spin-polarised): 11 min on 16 vCPUs (Intel Xeon)."]}}